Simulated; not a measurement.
{"formula": "Na3AlO3", "space_group": "P2_1/c", "property": "Bader charges", "method": {"name": "r²SCAN, with Bader's analysis of the density", "program": "our DFT code", "known_error": "In our tests on over 100 crystals, our DFT code's and VASP's mean charges of an element differed by 0.01 e in the median, and by about 0.3 e at most, in perchlorates, where our DFT code's match a calculation with all the electrons."}, "notes": ["A Bader charge is not an oxidation state: in a salt it's usually smaller, and in an alloy it also counts how the atoms share the space.", "Our own script averages the atoms' charges, and gives any maximum of the density on a bond between two like atoms of a non-metal or metalloid to those atoms.", "The remaining notes are on the crystal's structure and ground state.", "The gap in r²SCAN is typically 20 to 30% too narrow, by our tests."], "structure": {"cell": {"a": 6.322, "b": 6.004, "c": 9.596, "beta": 93.41}, "sites": [["Na", "4e", 0.0783, 0.122, 0.1569], ["Na", "4e", 0.365, 0.1698, 0.9168], ["Na", "4e", 0.3696, 0.7086, 0.8116], ["Al", "4e", 0.1627, 0.5885, 0.0653], ["O", "4e", 0.1156, 0.0521, 0.3989], ["O", "4e", 0.2544, 0.6436, 0.5355], ["O", "4e", 0.3132, 0.0548, 0.6913]], "relaxed_in": "r²SCAN", "starting_structure": "a calculated one from the Alexandria database"}, "values": {"mean_charges_e": {"Na": 0.86, "Al": 2.52, "O": -1.7}, "mean_basin_volumes_Å3": {"Na": 8.8, "Al": 3.6, "O": 20.2}}, "ground_state": {"method": "r²SCAN", "program": "our DFT code", "energy_above_hull_meV_per_atom": 25, "magnetic_order": "none"}, "run_times": {"this_property": ["Our DFT code, r²SCAN single point with Bader charges (28 atoms, 120 k-points): 12 s on 16 vCPUs (Intel Xeon)."]}}